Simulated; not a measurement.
{"formula": "C", "space_group": "R-3m", "property": "phonon-limited electrical resistivity", "method": {"name": "An attempt at harmonic phonons and their coupling to the electrons by linear response in r²SCAN, without spin–orbit coupling", "program": "dft", "known_error": "In our tests it gave 0.8 to 1.4 times the measured resistivities of 15 elements, and over twice that of Cd."}, "notes": ["The run wasn't on the structure given, but on the one to which it relaxes again in r²SCAN without dispersion forces."], "caution": "The crystal's structure or ground state is in some doubt; see the notes after the results.", "structure": {"cell": {"a": 2.455, "c": 10.049}, "sites": [["C", "6c", 0, 0, 0.1667]], "relaxed_in": "r²SCAN+rVV10", "starting_structure": "a measured one from the Crystallography Open Database"}, "values": {"resistivity_300K_microohm_cm": null}, "ground_state": {"method": "r²SCAN+rVV10", "program": "dft", "energy_above_hull_meV_per_atom": 0, "magnetic_order": "none"}, "notes_on_the_results": {"notes": ["No value is given. On its mesh of k-points, and without spin–orbit coupling, r²SCAN gives it a gap of about 0.7 eV, so the linear response wasn't started. The crystal may be a semiconductor, or a semimetal whose small pockets that mesh misses.", "The remaining notes are on the crystal's structure and ground state.", "The ground state's bands, in r²SCAN+rVV10, touch or overlap only slightly, and that functional can close a real gap."]}, "run_times": {"this_property": ["r²SCAN single point (2 atoms, 675 k-points): 4 s on 4 vCPUs (AMD EPYC).", "r²SCAN relaxation, 2 runs (2 atoms): 5 s (1,323 k-points, 7 steps) and 10 s (2,048 k-points, 6 steps) on 4 vCPUs.", "Together these used 76 vCPU-seconds."]}}